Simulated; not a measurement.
{"formula": "CsPbBr3", "space_group": "Pnma", "property": "the elastic constants, and the bulk, shear and Young's moduli", "method": {"name": "small strains, starting from the crystal as relaxed in PBE", "program": "our DFT code", "run_in": "PBE", "as_run": ["Our DFT code strained the relaxed crystal, in PBE."], "in_general": "The cell is strained slightly along each independent direction, its atoms are relaxed, and the elastic constants are read from the stresses, in the ground state's own method and magnetic order. The moduli are Hill's means for a dense polycrystal at 0 K. They say how a perfect crystal gives at first, and nothing of when it yields or breaks. Our DFT code, VASP or ABINIT gives the forces and stresses, and our own scripts fit the constants to them. Outside our DFT code they also relax the atoms, and they correct VASP's stress for its cutoff."}, "notes": ["Our DFT code strained the relaxed crystal, in PBE."], "structure": {"cell": {"a": 8.528, "b": 11.889, "c": 8.269}, "sites": [["Cs", "4c", 0.0572, 0.25, 0.4839], ["Pb", "4a", 0, 0, 0], ["Br", "4c", 0.4853, 0.25, 0.5744], ["Br", "8d", 0.2074, 0.5386, 0.705]], "relaxed_in": "PBE", "starting_structure": "a measured one from the Crystallography Open Database"}, "values": {"bulk_modulus_in_GPa": 17, "shear_modulus_in_GPa": 7, "Young's_modulus_in_GPa": 17}, "notes_on_the_results": {"notes": ["Elastic constants in GPa (atoms relaxed under strains of about 1%, x along a and y in the plane of a and b): C₁₁ = 26.5, C₁₂ = 10.2, C₁₃ = 16.0, C₂₂ = 32.1, C₂₃ = 11.6, C₃₃ = 20.7, C₄₄ = 5.1, C₅₅ = 10.9, C₆₆ = 6.1.", "A polycrystal, by Hill's mean: bulk modulus 17.1 GPa, shear modulus 6.6 GPa, Young's modulus 17.5 GPa, Poisson's ratio 0.33."]}, "run_times": {"this_calculation": ["Our DFT code, PBE relaxation in a fixed cell for the elastic constants, 7 runs (20 atoms, 24 k-points): from 25 s (4 steps) to 63 s (6 steps) on 16 vCPUs, summing to 5.4 min."]}}